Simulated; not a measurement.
{"formula": "LiCr2O4", "space_group": "Fd-3m", "property": "magnetic ground state among collinear orders", "method": {"name": "r²SCAN+U (U = 1 eV on Cr)", "program": "dft", "known_error": "On oxides and halides with a U in our tests, it told rightly whether a magnet has a net moment or is an antiferromagnet in 158 of 184, missed measured ordered moments by 0.3 μB on average, and gave an order to 10 of 11 that really have none. Its competing phases and elements may have used any of our builds. Put on one zero, their energies agreed within 0.13 meV per atom in nine of ten, but about one magnetic run in fifty ended in another state."}, "notes": ["The moments are spins alone, and a site's is that within a sphere whose radius is about 0.4 of its atom's shortest bond.", "The polarisation is averaged over about 0.1 eV."], "caution": "Some of these results are doubtful; see the notes after them.", "values": {"magnetic_order": "ferromagnetic", "kind_of_order_is_decided_in_this_method": true, "net_moment_μB_per_formula_unit": 5.0, "magnetisation_T": 0.84, "site_moments_μB": {"Cr": 2.18, "O": -0.06}, "spin_polarisation_at_fermi_level_percent": 100, "whole_band_gap_of_the_insulating_spin_eV": 3.8, "list_of_orders": [{"order": "parallel spins", "energy_meV_per_magnetic_atom": 0}, {"order": "spins opposed in 2/3 of the Cr–Cr pairs at 2.90 Å and 2/3 at 5.02 Å", "energy_meV_per_magnetic_atom": 38}, {"order": "spins opposed in 1/4 of the Cr–Cr pairs at 2.90 Å and half at 5.02 Å", "energy_meV_per_magnetic_atom": 41}, {"order": "spins opposed in 1/3 of the Cr–Cr pairs at 2.90 Å and 2/3 at 5.02 Å", "energy_meV_per_magnetic_atom": 42}]}, "structure": {"origin_choice": 2, "cell": {"a": 8.206}, "sites": [["Li", "8a", 0.125, 0.125, 0.125], ["Cr", "16d", 0.5, 0.5, 0.5], ["O", "32e", 0.2628, 0.2628, 0.2628]], "relaxed_in": "r²SCAN+U (U = 1 eV on Cr)", "starting_structure": "a guess, made by putting other elements into another crystal's structure, and relaxing or resizing it with learned potentials"}, "ground_state": {"method": "r²SCAN+U", "program": "dft", "energy_above_hull_meV_per_atom": 30}, "notes_on_the_results": {"notes": ["By their coarse meshes of k-points, the list's energies can be several meV off.", "This is the lowest state found from 14 collinear starts. The list's distances and energies, per Cr, are from rougher runs with fewer k-points, on the structure relaxed from parallel spins. With the two compared states relaxed and with the full k-points, the best other state (spins opposed in 1/4 of the pairs at 2.90 Å and half at 5.02 Å) lies 22 meV per Cr higher. The list leaves out further states, from +51 up.", "The electrons with a U may settle in several states, and this is the lowest that a search found in this cell.", "It is a half-metal, with its gap in the minority spin.", "The crystal comes out as a metal with its U, which suits insulators: a U favours moments, and an order of charges or orbitals that would open a gap can be missed."]}}